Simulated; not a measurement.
{"formula": "Mg4Ir2SnGe", "space_group": "P-6m2", "property": "Mössbauer parameters", "of": {"nucleus": "193Ir"}, "method": {"name": "r²SCAN", "program": "dft", "known_error": "These runs use's own PAW data, which differ from the ground state's."}, "notes": ["Spin–orbit coupling is left out, which can move the gradients at and beside Ir and Sn. In our tests it moved some heavy elements' by next to nothing, and Bi's in Bi₂Se₃ by over half."], "caution": "Some of these results are doubtful; see the notes after them.", "values": {"sites": {"Ir1": {"isomer_shift_mm_per_s": 0.17, "quadrupole_splitting_mm_per_s": -0.97, "Vzz_1e21_V_per_m2": -6.31, "asymmetry": 0, "Vzz_axis": "along c"}, "Ir2": {"isomer_shift_mm_per_s": 0.13, "quadrupole_splitting_mm_per_s": -1.36, "Vzz_1e21_V_per_m2": -8.82, "asymmetry": 0, "Vzz_axis": "along c (towards a neighbouring Mg)"}}, "mean_isomer_shift_mm_per_s": 0.15}, "structure": {"cell": {"a": 4.414, "c": 8.663}, "sites": [["Mg", "2g", 0, 0, 0.3326], ["Mg", "2h", "1/3", "2/3", 0.1749], ["Ir", "1a", 0, 0, 0], ["Ir", "1d", "1/3", "2/3", 0.5], ["Sn", "1e", "2/3", "1/3", 0], ["Ge", "1f", "2/3", "1/3", 0.5]], "relaxed_in": "r²SCAN", "starting_structure": "a calculated one from the Open Quantum Materials Database"}, "ground_state": {"method": "r²SCAN", "program": "dft", "energy_above_hull_meV_per_atom": 32, "magnetic_order": "none"}, "notes_on_the_results": {"notes": ["The parameters are for atoms at rest. Velocities are for the γ ray of 73 keV. The splitting has the sign of eQVzz, for the ground level's tabulated quadrupole moment Q of +751 mb (Stone, IAEA, INDC(NDS)-0833, 2021). A site's number counts its element's sites in the structure's order.", "At Ir1, a coarser mesh of k-points changes the quadrupole splitting by 0.06 mm/s.", "At Ir2, a coarser mesh of k-points changes the quadrupole splitting by 0.13 mm/s.", "By Löwdin's projections in the DFT code, Ir1's d orbitals hold 8.53 electrons, and dxy + dx²−y² − (dxz + dyz)/2 − dz² is −0.10, with z along the axis of Vzz; Ir2's d orbitals hold 8.46 electrons, and dxy + dx²−y² − (dxz + dyz)/2 − dz² is −0.13, with z along the axis of Vzz. These counts move charge from anions to cations, so they compare only between sites with like neighbours, and to about 0.03 electron. A positive imbalance makes Vzz more positive, but uneven p orbitals, which aren't counted, often outweigh it.", "The isomer shift is against Ir metal, from the density at the nucleus by a straight line that is fitted to the measured shifts of 7 sites. So few sites make the known error itself unsure, and five of them are complex ions, which we calculated in salts of our own choice."]}, "run_times": {"this_property": ["r²SCAN single point with electric field gradients (8 atoms, 3,610 k-points): 2.4 min on 4 vCPUs (Intel Xeon).", "r²SCAN single point with electric field gradients on a coarser k-mesh as a check (8 atoms, 1,800 k-points): 30 s on 4 vCPUs (Intel Xeon).", "r²SCAN single point (8 atoms, 726 k-points): 21 s on 4 vCPUs (AMD EPYC).", "Together these used 13 vCPU-minutes."]}}